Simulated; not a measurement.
{"formula": "Fr2ZnS2", "space_group": "Ibam", "property": "spin–orbit splittings at the band edges", "method": {"name": "r²SCAN with spin–orbit coupling", "program": "dft", "known_error": "In our tests on 11 semiconductors with no atom heavier than tellurium, r²SCAN's split-off energies were typically 5% under the measured ones (in Carrier and Wei, arXiv:cond-mat/0403409), while its gaps are usually too narrow, and its spin splittings have had only one test against measurement (Sakano et al., arXiv:1205.3005)."}, "notes": ["The bands, and so the gap, were made self-consistent with spin–orbit coupling, with no atom moved.", "The crystal has an inversion, which with time reversal keeps every level twofold, so no band's spins are split.", "Coordinates of k are in the reciprocal axes of the conventional cell.", "The remaining notes are on the crystal's structure and ground state.", "Nearly all the compounds of Fr from which the hull is built are copies of like elements' compounds, so a missing competing phase is likelier than usual.", "The gap in r²SCAN+rVV10 is typically 20 to 30% too narrow, by our tests."], "values": {"r²SCAN_gap_without_the_coupling_eV": 2.74, "r²SCAN_gap_with_the_coupling_eV": 2.74, "valence_top_at": "near k = (0, 0.94, 0.25)", "conduction_bottom_at": "Γ", "valence_spin_splitting_meV": 0, "valence_spin_splitting_coefficient_α_eV_Å": 0, "conduction_spin_splitting_meV": 0, "conduction_spin_splitting_coefficient_α_eV_Å": 0}, "structure": {"cell": {"a": 7.29, "b": 14.08, "c": 6.403}, "sites": [["Fr", "8j", 0.1685, 0.3493, 0], ["Zn", "4a", 0, 0, 0.25], ["S", "8j", 0.1686, 0.0904, 0]], "relaxed_in": "r²SCAN+rVV10", "starting_structure": "a guess, made by putting other elements into another crystal's structure, with its cell estimated from like compounds, by learned potentials and a fit to DFT's volumes"}, "ground_state": {"method": "r²SCAN+rVV10", "program": "dft", "energy_above_hull_meV_per_atom": 0, "magnetic_order": "none"}, "notes_on_the_results": {"notes": ["Without the coupling, neither edge is a threefold level that lies clear of the other bands, so no split-off energy is given."]}, "run_times": {"this_property": ["r²SCAN single point, 2 runs (10 atoms): 13 s (32 k-points) and 37 s (135 k-points) on 4 vCPUs (Intel Xeon).", "r²SCAN single point with band energies, 3 runs (10 atoms, 32 k-points): from 18 s (bands at 10 k-points) to 30 s (bands at 48 k-points) on 4 vCPUs (Intel Xeon), summing to 76 s.", "r²SCAN+SOC single point with band energies (10 atoms, 32 k-points, with a search for the band edges over many further k-points): 7.0 min on 16 vCPUs (Intel Xeon).", "Together these used 2.0 vCPU-hours."]}}